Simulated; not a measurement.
{"formula": "AgZnInTe3", "space_group": "Cm", "property": "self-trapping of a carrier as a small polaron", "of": {"carrier": "hole"}, "method": {"name": "r²SCAN+rVV10 supercell at one k-point, searched from several distortions in PBEsol, with the carrier's self-interaction avoided by taking its energy from an orbital of the distorted, neutral cell and its forces from a run with a twentieth of it", "program": "VASP 6.6.1, with our DFT code for the permittivities", "known_error": "In 34 cases in oxides and halides, of which only three were free holes, it agreed with measurement on whether a carrier traps itself."}, "notes": ["A starting distortion around a single atom was calculated for Te and Ag, and for no other element.", "Only a few of the crystal's bonds and sites were distorted, so a trap elsewhere isn't ruled out.", "The values leave out spin–orbit coupling.", "The remaining notes are on the crystal's structure and ground state.", "r²SCAN+rVV10 puts Cu's and Ag's filled d levels too high, so such a compound's gap is typically 0.6 to 1.1 eV too narrow, and can close.", "With spin–orbit coupling a gap in r²SCAN+rVV10 is usually too narrow, so it needn't be nearer the real one than the gap without."], "structure": {"cell": {"a": 14.823, "b": 4.45, "c": 6.367, "beta": 115.52}, "sites": [["Ag", "2a", 0, 0, 0], ["Zn", "2a", 0.3389, 0, 0.3382], ["In", "2a", 0.6688, 0, 0.6552], ["Te", "2a", 0.1746, 0, 0.9364], ["Te", "2a", 0.4945, 0, 0.2489], ["Te", "2a", 0.8377, 0, 0.5656]], "relaxed_in": "r²SCAN+rVV10", "starting_structure": "a calculated one, made by putting other elements into a structure from the Materials Project or the Crystallography Open Database and relaxing it with the learned potential PET-OMat"}, "values": {"trapping_energy_eV": 0.0}, "ground_state": {"method": "r²SCAN+rVV10", "program": "our DFT code", "energy_above_hull_meV_per_atom": 14, "magnetic_order": "none"}, "notes_on_the_results": {"notes": ["The supercell has 48 atoms, and its images lie 10.9 Å apart. In that cell, at one mean-value k-point, away from Γ, VASP relaxed six starting distortions with PBEsol, in which none bound the hole, and then the likeliest of them with r²SCAN+rVV10. In r²SCAN+rVV10, at that k-point, the undistorted cell's highest filled orbital is 62% on Te and 34% on Ag, counting only what lies within spheres about the atoms.", "No self-trapped hole was found. From the likeliest starting structure it spread too far to count as localised in both functionals, even when the forces that it exerts on the atoms were artificially increased. So the trapping energy is given as 0. A large polaron, wider than the cell, isn't ruled out."]}, "run_times": {"this_property": ["Our DFT code, r²SCAN single point, 2 runs (6 atoms): 9 s (48 k-points) and 20 s (192 k-points) on 4 vCPUs (AMD EPYC).", "Our DFT code, r²SCAN single point with band energies (6 atoms, 135 k-points, bands at 164 k-points): 15 s on 16 vCPUs (AMD EPYC).", "Our DFT code, r²SCAN single point with band energies (6 atoms, 135 k-points, bands at 16 k-points): 21 s on 4 vCPUs (AMD EPYC).", "Our DFT code, r²SCAN DFPT Γ-point phonons, permittivity and Born charges with their ground state (6 atoms, 192 k-points, further k-points of its own for the field's response): 1.7 min on 16 vCPUs (AMD EPYC).", "pydefect, finite-size charge corrections, 2 runs: 3 s each on 4 vCPUs (AMD EPYC)."]}}